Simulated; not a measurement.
{"formula": "Ba2Sr3Sb3", "space_group": "P6_3/mcm", "property": "magnetic ground state among collinear orders", "method": {"name": "r²SCAN+rVV10", "program": "dft", "known_error": "On metals with no moment on V to Ni or in an f shell in our tests, it told rightly whether a magnet has a net moment or is an antiferromagnet in 4 of 7, gave moments to 7 of 18 that have no magnetic order, and made weak magnets' moments several times too large. Its competing phases and elements may have used any of our builds. Put on one zero, their energies agreed within 0.13 meV per atom in nine of ten, but about one magnetic run in fifty ended in another state."}, "notes": ["The moments are spins alone, and a site's is that within a sphere whose radius is about 0.4 of its atom's shortest bond.", "The values with spin–orbit coupling rest on a further run, with no atom moved and the spins started along c. All the others leave it out."], "caution": "Some of these results are doubtful; see the notes after them.", "values": {"magnetic_order": "ferromagnetic", "kind_of_order_is_decided_in_this_method": false, "net_moment_μB_per_formula_unit": 0.9, "magnetisation_T": 0.034, "site_moments_μB": {"Sr": 0.05}, "spin_polarisation_at_fermi_level_percent": -4, "with_spin_orbit": {"net_spin_moment_μB_per_formula_unit": 0.87}, "without_it_on_the_same_k_points": {"net_spin_moment_μB_per_formula_unit": 0.87}, "list_of_orders": [{"order": "parallel spins", "energy_meV_per_magnetic_atom": 0}, {"order": "no moments", "energy_meV_per_magnetic_atom": 32}]}, "structure": {"cell": {"a": 9.742, "c": 7.618}, "sites": [["Ba", "4d", "1/3", "2/3", 0], ["Sr", "6g", 0.2542, 0, 0.25], ["Sb", "6g", 0.6155, 0, 0.25]], "relaxed_in": "r²SCAN+rVV10", "starting_structure": "a calculated one from the Alexandria database"}, "ground_state": {"method": "r²SCAN+rVV10", "program": "dft", "energy_above_hull_meV_per_atom": 20}, "notes_on_the_results": {"notes": ["By their coarse meshes of k-points, the list's energies can be several meV off.", "The polarisation is averaged over about 0.1 eV, and is negative since it favours the minority spin.", "The magnetic order is undecided, since a rougher run with opposed spins, which are slight within the atomic spheres, ended near or below parallel spins and wasn't followed up. The values are for the lowest of the other states. DFT often gives a metal weak moments that the real one lacks, so this one's may not be real.", "No state is clearly lower than this one, of those found from seven collinear starts. The list's distances and energies, per Sr, are from rougher runs with fewer k-points, on the structure relaxed from parallel spins. With the two compared states relaxed and with the full k-points, the best other state lies 31 meV per Sr higher. Most of the moment lies outside the spheres of the atoms that count as magnetic, so these energies aren't couplings between those atoms' spins. One rougher run, whose opposed spins are slight within the atomic spheres, ended 0.9 meV per Sr below parallel spins, and isn't counted among the other states. So parallel spins may lead by less or not at all.", "It isn't a half-metal: the minority spin has a gap of 0.33 eV, but the Fermi level lies 0.13 eV above it."]}}